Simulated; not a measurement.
{"formula": "LaCuAsO", "space_group": "P4/nmm", "property": "orbital make-up of the electronic states", "method": {"name": "r²SCAN, with Löwdin's projections of the states", "program": "our DFT code", "known_error": "In our tests on 61 crystals, our DFT code and VASP agreed within 0.05 eV on a centre and 1 point on a share nine times in ten, but another choice of orbitals often changes a share by 10 to 60% of itself, and typically moves a centre by 0.1 eV, or by 0.3 for an early metal's d and 0.7 for a metal's p."}, "notes": ["Our DFT code projects the states on free atoms' orbitals, made orthogonal by Löwdin's method, and our own script averages over energy, so counts and shares are approximate.", "A shell's centre is the mean energy of the middle 80% of its filled states, over all its element's atoms, and its marks are the means around their 10% and 90% points. Its count includes its share of the bonds, so a formally empty shell has one too.", "What a shell has below the lowest energy that is counted, as in the 2s bands of N, O and F, is left out, so its count can be short.", "Energies are from the Fermi level, and states are counted down to −12 eV, or −17 for As 4s. A shell may have gaps between its marks, so its centre is a mean and needn't be a level. Weight in a distant band can pull a mark far out, and the centre too.", "Densities of states are of both spins, and are converged to about 5%, except beside narrow peaks and in dips. Those at the Fermi level are averaged over about 0.1 eV, so beside a steep edge they take in its tail.", "The rest of the states lies in shells that aren't named, such as most elements' outer s, or in no orbital, as between the atoms. Most metals' empty p shells aren't projected on, so their neighbours' counts and shares take in part of that weight.", "The d shell of La is wide enough to take in part of the neighbours' states, so its weight in the filled states and at the Fermi level can be too high.", "The f shell of La is empty in the free atom, so its count is mixed in from other states, and its weight in the filled states and at the Fermi level depends much on the projection."], "structure": {"origin_choice": 2, "cell": {"a": 4.095, "c": 8.586}, "sites": [["La", "2c", 0.25, 0.25, 0.3584], ["Cu", "2a", 0.75, 0.25, 0], ["As", "2c", 0.25, 0.25, 0.848], ["O", "2b", 0.75, 0.25, 0.5]], "relaxed_in": "r²SCAN", "starting_structure": "a calculated one from the Open Quantum Materials Database"}, "values": {"filled_shells": {"La 5d": {"electrons_per_atom": 1.4, "centre_eV": -3.83, "lower_mark_eV": -6.4, "upper_mark_eV": -1.5}, "La 4f": {"electrons_per_atom": 0.2, "centre_eV": -2.8, "lower_mark_eV": -4.2, "upper_mark_eV": -0.4}, "Cu 3d": {"electrons_per_atom": 9.7, "centre_eV": -3.15, "lower_mark_eV": -4.2, "upper_mark_eV": -1.8}, "As 4s": {"electrons_per_atom": 1.7, "centre_eV": -11.03, "lower_mark_eV": -11.9, "upper_mark_eV": -6.8}, "As 4p": {"electrons_per_atom": 4.0, "centre_eV": -2.88, "lower_mark_eV": -5.1, "upper_mark_eV": -0.4}, "O 2p": {"electrons_per_atom": 4.7, "centre_eV": -3.59, "lower_mark_eV": -4.4, "upper_mark_eV": -2.7}}, "states_at_the_fermi_level_per_eV_per_atom": 0.38, "mean_states_per_eV_per_atom_in_ranges_from_the_fermi_level": {"−1.5 to 0 eV": 0.38, "−0.3 to 0 eV": 0.47, "0 to 0.3 eV": 0.34, "0 to 1.5 eV": 0.17}, "shares_at_the_fermi_level_percent": {"As 4p": 59, "Cu 3d": 22, "La 5d": 7, "La 4f": 3, "O 2p": 2, "As 4s": 1, "the rest": 5}, "states_at_the_fermi_level_per_eV_per_atom_of_its_element": {"La 5d": 0.1, "La 4f": 0.045, "Cu 3d": 0.33, "As 4s": 0.014, "As 4p": 0.89, "O 2p": 0.038}}, "ground_state": {"method": "r²SCAN", "program": "our DFT code", "energy_above_hull_meV_per_atom": 0, "magnetic_order": "none"}, "notes_on_the_results": {"notes": ["Within 1.5 eV of the Fermi level the density of states, per eV and atom and averaged over about 0.1 eV, is highest (0.54) at −0.30 eV. Within 1.5 eV of the Fermi level it is lowest (0.000) at +1.45 eV."]}, "run_times": {"this_property": ["Our DFT code, r²SCAN single point with density of states (8 atoms, 324 k-points, 2,048-point k-mesh for the density of states): 14 s on 16 vCPUs (AMD EPYC)."]}}